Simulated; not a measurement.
{"formula": "RaCdF4", "space_group": "Cmc2_1", "property": "relaxed structure and formation energy", "method": {"name": "r²SCAN", "program": "dft", "known_error": "On oxides and halides in our tests, it missed measured formation enthalpies by 0.07 eV per atom and volumes by 1% on average."}, "notes": ["A learned potential took the relaxation's first steps, and DFT finished it. No distortion of lower symmetry was looked for, except any that an order of spins or orbitals brings, so the crystal may be unstable against one.", "The values with spin–orbit coupling rest on a further run, with no atom moved. All the others leave it out.", "The hull is built from a list of measured and predicted phases of these elements, in the same method. Most of those were relaxed by a learned potential and then loosely by DFT, which in a few left the potential's cell as it was.", "A label such as F1 counts that element's sites, in the structure's order.", "The formation energy is relative to bcc Ra, hcp Cd and F₂ molecules.", "Our list of phases has no other structure of this formula, so none was compared.", "Nearly all the compounds of Ra from which the hull is built are copies of like elements' compounds, so a missing competing phase is likelier than usual.", "Radium has no stable isotope, so this crystal is radioactive.", "The gap of a halide in r²SCAN is typically 25 to 35% too narrow, by our tests."], "structure": {"cell": {"a": 4.456, "b": 15.838, "c": 6.067}, "sites": [["Ra", "4a", 0, 0.1599, 0], ["Cd", "4a", 0, 0.4151, 0.0428], ["F", "4a", 0, 0.0848, 0.5571], ["F", "4a", 0, 0.2984, 0.2521], ["F", "4a", 0, 0.3241, 0.769], ["F", "4a", 0, 0.4584, 0.4021]], "relaxed_in": "r²SCAN", "before_relaxation": {"source": "a guess, made by putting other elements into another crystal's structure, with its cell estimated from like compounds, by learned potentials and a fit to DFT's volumes", "space_group": "Cmc2_1", "cell": {"a": 4.422, "b": 15.791, "c": 6.15}, "sites": [["Ra", "4a", 0, 0.1583, 0], ["Cd", "4a", 0, 0.4166, 0.0423], ["F", "4a", 0, 0.0832, 0.5685], ["F", "4a", 0, 0.2971, 0.2515], ["F", "4a", 0, 0.3247, 0.7688], ["F", "4a", 0, 0.4576, 0.3973]]}}, "values": {"formation_energy_eV_per_atom": -3.267, "energy_above_hull_meV_per_atom": 17, "cohesive_energy_eV_per_atom": 4.28, "band_gap_eV": 4.52, "gap_is_direct": false, "least_direct_gap_eV": 4.79, "density_g_per_cm3": 6.43, "volume_Å3_per_atom": 17.84, "magnetic_order": "none", "formation_energy_with_spin_orbit_eV_per_atom": -3.263, "band_gap_with_spin_orbit_eV": 4.51, "least_direct_gap_with_spin_orbit_eV": 4.79, "dimensions_of_bonding": 3, "is_polar": true, "nearest_neighbours_Å": {"Cd–F": 2.18, "Ra–F": 2.67}, "neighbours": {"Ra": "10 F (9 at 2.67 to 2.97 and 1 at 3.58 Å) [1 more F at 3.89 Å]", "Cd": "6 F at 2.18 to 2.29 Å [CdF₆ octahedron, angles 73 to 108°]", "F1": "2 Cd at 2.23 Å (176° apart) and 2 Ra at 2.94 and 3.58 Å", "F2": "1 Cd at 2.24 Å and 3 Ra (1 at 2.67 and 2 at 2.77 Å)", "F3": "1 Cd at 2.20 Å and 3 Ra (2 at 2.77 and 1 at 2.95 Å)", "F4": "2 Cd at 2.18 and 2.29 Å (131° apart) and 2 Ra at 2.97 Å"}, "shortest_distances_of_other_pairs_Å": {"Ra–Cd": 3.75}, "lowest_mixture_of_other_formulas": [{"formula": "CdF2", "space_group": "Fm-3m", "share_of_atoms": 0.5, "formation_energy_eV_per_atom": -2.495, "structure_is_from": "the Materials Project"}, {"formula": "RaF2", "space_group": "Fm-3m", "share_of_atoms": 0.5, "formation_energy_eV_per_atom": -4.072}], "energy_above_that_mixture_meV_per_atom": 17}, "notes_on_the_results": {"notes": ["Through its 10 F, Ra shares faces with 2 Ra and 2 Cd, edges with 4 Ra and 3 Cd, and corners with 2 Ra and 2 Cd. Through its 6 F, Cd shares faces with 2 Ra, edges with 3 Ra, and corners with 2 Ra and 4 Cd (Cd–F–Cd 131 to 176°).", "The relaxed crystal is itself among the listed phases, one built by analogy with a form of BaZnF₄.", "No moments survive from a start with parallel spins.", "The band gap is indirect, from the zone-boundary point k = (0.5, 0.5, 0) to Γ. The least direct gap lies at Γ. Here k is in the reciprocal axes of the conventional cell."]}, "run_times": {"relaxation_and_ground_state": ["The learned potential PET-MAD, first guess at the structure, which DFT may not use (12 atoms): 12 s on 4 vCPUs (AMD EPYC).", "r²SCAN single point, 3 runs (12 atoms): from 23 s (36 k-points) to 1.8 min (48 k-points, spin-polarised) on 4 vCPUs (Intel Xeon), summing to 2.9 min.", "r²SCAN relaxation (12 atoms, 48 k-points, 10 steps): 3.2 min on 4 vCPUs (Intel Xeon).", "r²SCAN single point with band energies, 2 runs (12 atoms, 48 k-points): 49 s (bands at 13 k-points) and 77 s (bands at 67 k-points) on 4 vCPUs (Intel Xeon).", "r²SCAN+SOC single point with band energies (12 atoms, 36 k-points, bands at 11 k-points): 28 s on 16 vCPUs (AMD EPYC).", "Together these used 41 vCPU-minutes."]}}